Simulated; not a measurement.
{"formula": "La2SnO2S3", "space_group": "Pnma", "property": "large polarons", "method": {"name": "r²SCAN, by Fröhlich's model and Feynman's solution of it, from the band masses, the Born charges and the vibrations at Γ", "program": "dft", "known_error": "In our tests on six simple semiconductors and halides, the electrons' coupling lay within 20% of the value that follows from measurements in five (listed by Devreese, arXiv:cond-mat/0004497) and was half of it in CuCl (whose measured phonon we took from memory), and holes, edges of d or f bands and compounds of Pb, Bi or Po weren't tested."}, "notes": ["Spin–orbit coupling is left out. Where an edge is made of the levels of Sn, other than s levels, it can change that carrier's mass severalfold, and the other values change with the mass.", "Masses are in electron masses, at the polar phonons' energy from each band edge, and α is the Fröhlich coupling. The model leaves out short-range forces, which can trap a carrier whatever its α.", "The remaining notes are on the crystal's structure and ground state.", "The gap in r²SCAN is typically 20 to 30% too narrow, by our tests."], "values": {"electron_frohlich_coupling": 1.72, "electron_polaron_binding_meV": 69, "electron_polaron_mass_m_e": 0.83, "hole_frohlich_coupling": 2.28, "hole_polaron_binding_meV": 92, "hole_polaron_mass_m_e": 1.9, "mean_longitudinal_polar_phonon_meV": 39}, "structure": {"cell": {"a": 5.895, "b": 19.171, "c": 5.882}, "sites": [["La", "8d", 0.2479, 0.063, 0.0019], ["Sn", "4c", 0.3462, 0.25, 0.4294], ["O", "8d", 0.0007, 0.0004, 0.7487], ["S", "4c", 0.2573, 0.25, 0.0186], ["S", "8d", 0.2437, 0.1339, 0.5128]], "relaxed_in": "r²SCAN", "starting_structure": "a calculated one from the Materials Project"}, "ground_state": {"method": "r²SCAN", "program": "dft", "energy_above_hull_meV_per_atom": 0, "magnetic_order": "none"}, "notes_on_the_results": {"notes": ["ε∞ is 5.73 and ε₀ is 17.6, and 1/ε∞ − 1/ε₀, as a mean over directions, is 0.118. The longitudinal polar modes that screen most lie between 11 and 62 meV. One mean stands for them only roughly.", "Electrons, at Γ: the conductivity mass is 0.60, and α uses ⟨√m⟩² = 0.57. Summed over the polar modes, α is 1.72, and with a mean phonon of 40 meV the length √(ħ/2mω) is 13.0 Å. The polaron is bound by 69.5 meV, and its mass is 0.83.", "Holes, at Γ: the conductivity mass is 1.2, and α uses ⟨√m⟩² = 0.99, over 2 bands. Summed over the polar modes, α is 2.28, and with a mean phonon of 39 meV the length √(ħ/2mω) is 9.9 Å. The polaron is bound by 92.2 meV, and its mass is 1.9. The bands' mixing, which is left out, would make the polaron heavier. By direction and band, the masses run from about 0.29 to 2.1 or more, so one mass stands for them only roughly.", "Each band within 0.12 eV of an edge is calculated out to 0.4 Å⁻¹ from it, and interpolated smoothly between the calculated directions. The conductivity mass is from the carriers' mean squared speed in those bands, by Boltzmann's weights. Their kT is set to two fifths of the phonons' energy, so that a parabolic band's current would be carried at that energy.", "For the coupling and the range of masses, a band is taken as a parabola in each direction, which understates α and the polaron's mass where it flattens further out. Where it doesn't reach the phonons' energy, the parabola is fitted where it comes nearest to that, and is rough. In the coupling, a split-off band counts by its Boltzmann factor at 300 K, or is left out if it's over 0.04 eV away and flat in some direction. A polaron's mass is the conductivity mass times the factor that Feynman's whole solution gives for the ellipsoid that best fits its band."]}, "run_times": {"this_property": ["r²SCAN DFPT Γ-point phonons, permittivity and Born charges with their ground state (32 atoms, 24 k-points, further k-points of its own for the field's response): 4.9 min on 16 vCPUs (AMD EPYC).", "r²SCAN single point with band energies (32 atoms, 16 k-points, bands at 56 k-points): 34 s on 16 vCPUs (AMD EPYC).", "Together these used 88 vCPU-minutes."]}}